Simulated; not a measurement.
{"formula": "UNp2O6", "space_group": "Immm", "property": "orbital make-up of the electronic states", "method": {"name": "r²SCAN+U (U = 1 eV on uranium and 1 eV on Np), with Löwdin's projections of the states", "program": "dft", "known_error": "We haven't tested it with a U on an f shell, and without a U another choice of orbitals often changes a share by 10 to 60% of itself, and typically moves a centre by 0.1 eV, or by 0.3 for an early metal's d and 0.7 for a metal's p."}, "notes": ["The DFT code projects the states on free atoms' orbitals, made orthogonal by Löwdin's method, and our own script averages over energy, so counts and shares are approximate.", "A shell's centre is the mean energy of the middle 80% of its filled states, over all its element's atoms, and its marks are the means around their 10% and 90% points. Its count includes its share of the bonds, so a formally empty shell has one too.", "What a shell has below the lowest energy that is counted, as in the 2s bands of N, O and F, is left out, so its count can be short.", "Energies are from the valence-band top, and states are counted down to −12 eV. A shell may have gaps between its marks, so its centre is a mean and needn't be a level. Weight in a distant band can pull a mark far out, and the centre too.", "The U lowers the filled states of the shell that it acts on and raises the empty ones, so these figures depend on its size.", "In reality the 5f states of U and Np are much changed by spin–orbit coupling and by correlation, which are left out, so their figures are only a rough guide.", "The shares of the highest filled and the lowest empty state are means over any states that are degenerate with them. Those within 0.3 eV can differ, since a flatter band nearby can outweigh that state.", "The rest of the states lies in shells that aren't named, such as most elements' outer s, or in no orbital, as between the atoms. Most metals' empty p shells aren't projected on, so their neighbours' counts and shares take in part of that weight.", "The d shells of U and Np are wide enough to take in part of the neighbours' states, so their weight in the filled states can be too high.", "The remaining notes are on the crystal's structure and ground state.", "The ground state's moments on uranium and neptunium are the spins alone, without the orbital moments that spin–orbit coupling brings. The real moments on uranium and neptunium, and their order, may be quite different, or they may vanish.", "In our tests on UO₂, CeO₂ and CeF₃, the gap in r²SCAN+U was about 1 to 3 eV too narrow (against the measured gaps in Chen and Kaltsoyannis, J. Phys. Chem. C 126, 11426, 2022; Lukens et al., Chemical Science, 2023; and Itoh et al., Journal of Luminescence, 2009).", "r²SCAN+U can choose the wrong magnetic order, or give one to a crystal that really has none."], "caution": "The crystal's structure or ground state is in some doubt; see the notes after the results.", "structure": {"cell": {"a": 3.86, "b": 5.448, "c": 11.562}, "sites": [["U", "2a", 0, 0, 0], ["Np", "4i", 0, 0, 0.3331], ["O", "4h", 0, 0.2492, 0.5], ["O", "8l", 0, 0.2503, 0.1672]], "relaxed_in": "r²SCAN+U (U = 1 eV on uranium and 1 eV on Np)", "starting_structure": "a calculated one from the Alexandria database"}, "values": {"filled_shells": {"U 6d": {"electrons_per_atom": 1.4, "centre_eV": -5.11, "lower_mark_eV": -6.1, "upper_mark_eV": -3.5}, "U 5f": {"electrons_per_atom": 2.7, "centre_eV": -1.19, "lower_mark_eV": -4.2, "upper_mark_eV": -0.1}, "Np 6d": {"electrons_per_atom": 1.3, "centre_eV": -5.07, "lower_mark_eV": -6.1, "upper_mark_eV": -3.5}, "Np 5f": {"electrons_per_atom": 3.7, "centre_eV": -1.81, "lower_mark_eV": -4.2, "upper_mark_eV": -1.1}, "O 2p": {"electrons_per_atom": 4.7, "centre_eV": -4.14, "lower_mark_eV": -5.7, "upper_mark_eV": -2.8}}, "shares_within_0.3_eV_of_the_valence_band_top_percent": {"U 5f": 83, "O 2p": 8, "Np 5f": 6, "Np 6d": 1, "the rest": 1}, "shares_within_0.3_eV_of_the_conduction_band_bottom_percent": {"Np 5f": 86, "U 5f": 7, "Np 6d": 2, "O 2p": 2, "U 6d": 2, "the rest": 1}, "shares_of_the_highest_filled_state_percent": {"U 5f": 80, "O 2p": 12, "Np 5f": 6, "the rest": 1}, "shares_of_the_lowest_empty_state_percent": {"Np 5f": 92, "U 6d": 4, "Np 6d": 2, "O 2p": 1}, "other_spins_edge_below_the_valence_band_top_eV": 2.46, "other_spins_edge_above_the_conduction_band_bottom_eV": 0.95, "top_and_bottom_have_opposite_spins": false}, "ground_state": {"method": "r²SCAN+U", "program": "dft", "energy_above_hull_meV_per_atom": 3, "magnetic_order": "ferromagnetic"}, "notes_on_the_results": {"notes": ["The remaining notes are on the crystal's structure and ground state.", "An order of the f orbitals strains the crystal by up to 0.7% and shifts atoms by up to 0.05 Å, which is averaged out in the structure that is given.", "The electrons with a U may settle in several states, and this is the lowest that a search found in this cell."]}, "run_times": {"this_property": ["r²SCAN+U single point with density of states (9 atoms, 240 k-points, 1,650-point k-mesh for the density of states, spin-polarised): 47 s on 16 vCPUs (AMD EPYC)."]}}